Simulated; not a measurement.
{"formula": "PdCuSb4", "space_group": "P2_1/c", "property": "orbital make-up of the electronic states", "method": {"name": "r²SCAN, with Löwdin's projections of the states", "program": "our DFT code", "known_error": "In our tests on 61 crystals, our DFT code and VASP agreed within 0.05 eV on a centre and 1 point on a share nine times in ten, but another choice of orbitals often changes a share by 10 to 60% of itself, and typically moves a centre by 0.1 eV, or by 0.3 for an early metal's d and 0.7 for a metal's p."}, "notes": ["Our DFT code projects the states on free atoms' orbitals, made orthogonal by Löwdin's method, and our own script averages over energy, so counts and shares are approximate.", "A shell's centre is the mean energy of the middle 80% of its filled states, over all its element's atoms, and its marks are the means around their 10% and 90% points. Its count includes its share of the bonds, so a formally empty shell has one too.", "Energies are from the Fermi level, and states are counted down to −12 eV, or −17 for Sb 5s and Sb 5p. A shell may have gaps between its marks, so its centre is a mean and needn't be a level. Weight in a distant band can pull a mark far out, and the centre too.", "Densities of states are of both spins, and are converged to about 5%, except beside narrow peaks and in dips. Those at the Fermi level are averaged over about 0.1 eV, so beside a steep edge they take in its tail.", "The rest of the states lies in shells that aren't named, such as most elements' outer s, or in no orbital, as between the atoms. Most metals' empty p shells aren't projected on, so their neighbours' counts and shares take in part of that weight.", "These states are calculated without spin–orbit coupling, which would split Sb 5p."], "structure": {"cell": {"a": 6.469, "b": 6.498, "c": 6.501, "beta": 89.85}, "sites": [["Pd", "2a", 0, 0, 0], ["Cu", "2d", 0.5, 0, 0.5], ["Sb", "4e", 0.1292, 0.1257, 0.6264], ["Sb", "4e", 0.3745, 0.6301, 0.6287]], "relaxed_in": "r²SCAN", "starting_structure": "a calculated one from the Alexandria database"}, "values": {"filled_shells": {"Pd 4d": {"electrons_per_atom": 9.2, "centre_eV": -3.85, "lower_mark_eV": -5.4, "upper_mark_eV": -2.5}, "Cu 3d": {"electrons_per_atom": 9.7, "centre_eV": -3.73, "lower_mark_eV": -4.5, "upper_mark_eV": -3.0}, "Sb 5s": {"electrons_per_atom": 1.8, "centre_eV": -9.24, "lower_mark_eV": -11.4, "upper_mark_eV": -3.7}, "Sb 5p": {"electrons_per_atom": 3.3, "centre_eV": -3.13, "lower_mark_eV": -6.8, "upper_mark_eV": -0.7}}, "states_at_the_fermi_level_per_eV_per_atom": 0.48, "mean_states_per_eV_per_atom_in_ranges_from_the_fermi_level": {"−1.5 to 0 eV": 0.49, "−0.3 to 0 eV": 0.4, "0 to 0.3 eV": 0.47, "0 to 1.5 eV": 0.4}, "shares_at_the_fermi_level_percent": {"Sb 5p": 72, "Sb 5s": 9, "Pd 4d": 7, "Cu 3d": 6, "the rest": 6}, "states_at_the_fermi_level_per_eV_per_atom_of_its_element": {"Pd 4d": 0.2, "Cu 3d": 0.17, "Sb 5s": 0.061, "Sb 5p": 0.52}}, "ground_state": {"method": "r²SCAN", "program": "our DFT code", "energy_above_hull_meV_per_atom": 61, "magnetic_order": "none"}, "notes_on_the_results": {"notes": ["Within 1.5 eV of the Fermi level the density of states, per eV and atom and averaged over about 0.1 eV, is highest (0.72) at −0.90 eV. Within 1.5 eV of the Fermi level it is lowest (0.24) at +1.25 eV."]}, "run_times": {"this_property": ["Our DFT code, r²SCAN single point with density of states (12 atoms, 6×6×6 k-mesh, 10×10×10 k-mesh for the density of states): 64 s on 16 vCPUs (AMD EPYC)."]}}